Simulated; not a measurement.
{"formula": "CsPbBr3", "space_group": "Pnma", "property": "the elastic constants, and the bulk, shear and Young's moduli", "method": {"name": "small strains, starting from the crystal as relaxed in vdW-DF-cx", "program": "VASP 6.6.1", "run_in": "vdW-DF-cx", "as_run": ["VASP strained the relaxed crystal, in vdW-DF-cx."], "by_quantity": ["bulk modulus: vdW-DF-cx, Hill's mean"], "in_general": "The cell is strained slightly along each independent direction, its atoms are relaxed, and the elastic constants are read from the stresses, in the ground state's own method and magnetic order. The moduli are Hill's means for a dense polycrystal at 0 K. They say how a perfect crystal gives at first, and nothing of when it yields or breaks. Our DFT code, VASP or ABINIT gives the forces and stresses, and our own scripts fit the constants to them. Outside our DFT code they also relax the atoms, and they correct VASP's stress for its cutoff."}, "notes": ["VASP strained the relaxed crystal, in vdW-DF-cx."], "caution": "Some of these results are doubtful; see the notes after them.", "values": {"bulk_modulus_in_GPa": 17, "shear_modulus_in_GPa": 7, "Young's_modulus_in_GPa": 18}, "structure": {"cell": {"a": 8.425, "b": 11.735, "c": 7.941}, "sites": [["Cs", "4c", 0.0711, 0.25, 0.476], ["Pb", "4a", 0, 0, 0], ["Br", "4c", 0.4949, 0.25, 0.5704], ["Br", "8d", 0.1971, 0.5367, 0.6909]], "relaxed_in": "vdW-DF-cx", "starting_structure": "a measured one from the Crystallography Open Database"}, "notes_on_the_results": {"notes": ["Elastic constants in GPa (atoms relaxed under strains of about 1%, x along a and y in the plane of a and b): C₁₁ = 29.4, C₁₂ = 12.1, C₁₃ = 16.8, C₂₂ = 37.2, C₂₃ = 12.5, C₃₃ = 16.7, C₄₄ = 5.7, C₅₅ = 12.5, C₆₆ = 6.9.", "A polycrystal, by Hill's mean: bulk modulus 17.3 GPa, shear modulus 6.7 GPa, Young's modulus 17.7 GPa, Poisson's ratio 0.33. The crystal is so anisotropic that the mean is only a rough guide, since Reuss's and Voigt's bounds put the shear modulus between 5.5 and 7.8 GPa."]}, "run_times": {"this_calculation": ["The learned potential PET-OMat, finite-difference Hessian to precondition DFT's relaxation, 7 runs (20 atoms): 9 to 12 s each on 4 vCPUs (AMD EPYC), summing to 77 s.", "VASP, vdW-DF-cx relaxation in a fixed cell for the elastic constants, 7 runs (20 atoms, 24 k-points): from 4.7 min (2 steps) to 13 min (5 steps) on 32 vCPUs, summing to 54 min.", "Together these used 29 vCPU-hours."]}}